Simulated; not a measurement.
{"series": "Crystals in Pnma with 4 La, 4 Sn and 4 X in the primitive cell: Hall coefficients", "what_changes": "the element X, and at times its site or the structure's type", "about": "These values are gathered from the members' own records, and the series may have further members that aren't given here. A pair of members is compared in the methods that have both. The methods disagree on it if two put it in opposite orders, each by more than any stated margin, and it's otherwise too close to tell if one is within that margin. Signs are counted likewise. A percentage is null where the mean size is within the margin. Agreement between methods doesn't show that they're right.", "quantities": [{"quantity": "the mean weak-field Hall coefficient at 295 K, for equal mean free paths, in 1e-10 m³/C", "methods_and_checks": ["Plane-wave PAW DFT, on perfect crystals at zero pressure, some of which may really be disordered, or stable only at another pressure or temperature. The main method is r²SCAN. Every method takes the main one's 0 K lattice. The transport is semiclassical, and the scattering isn't calculated: all states are assumed to have equal paths. The mean is a third of the Hall tensor's trace, and is negative for electrons. Our Hall coefficients missed their lab check, which was fixed beforehand for equal paths. In 15 nonmagnetic compounds at room temperature, two of them silicides and none an aluminide, the main method's differed from the measured ones by a median 59%, with one sign wrong, and 5 of 14 elements' signs were wrong too. For equal times the compounds' differed by 57%, with no sign wrong. With the phonons' own scattering they differed by 39%, with no sign wrong, in the 14 that gave a value. Most of the measurements are of films or were read off figures, and three doubtful ones were left out. Other studies of three of our worst misses, which we looked for only afterwards, differ from those used by up to tenfold and lie nearer to ours, so these figures may overstate our errors up to twofold."], "members": [{"member": "LaNiSn (Pnma)", "note": "In HSE06 the program warned of a possible lower state, with a gap or unpaired spins, though true metals can get that warning too. None was searched for. In r²SCAN its bands' parts of the mean Hall coefficient for equal paths nearly cancel, so unequal scattering could change even its sign.", "r²SCAN": 2.92, "PBEsol": 2.74, "LAK": 3.15, "HSE06": 3.53, "r²SCAN with spin–orbit coupling": 2.96}, {"member": "LaPdSn (Pnma)", "note": "In HSE06 the program warned of a possible lower state, with a gap or unpaired spins, though true metals can get that warning too. None was searched for.", "r²SCAN": 1.67, "PBEsol": 1.44, "LAK": 1.84, "HSE06": 2.63, "r²SCAN with spin–orbit coupling": 1.36}, {"member": "LaPtSn (Pnma)", "note": "In HSE06 the program warned of a possible lower state, with a gap or unpaired spins, though true metals can get that warning too. None was searched for. The mean Hall coefficient's sign depends on the scattering: r²SCAN's for equal paths is the opposite of that for equal times, and so may be wrong. In r²SCAN its bands' parts of the mean Hall coefficient for equal paths nearly cancel, so unequal scattering could change even its sign. In r²SCAN its ρλ differs 2.2-fold between directions, so a polycrystal's Hall coefficient can lie far from this mean.", "r²SCAN": -0.18, "PBEsol": 0.043, "LAK": -0.008, "HSE06": 1.11, "r²SCAN with spin–orbit coupling": 0.06}], "agreement": {"margin": 0.05, "all methods": {"on_each_member's_sign": {"agree": 2, "disagree": 1}, "on_each_pair's_order": {"agree": 3, "disagree": 0}}, "PBEsol against r²SCAN": {"on_each_member's_sign": {"agree": 2, "disagree": 0, "too_close_to_tell": 1}, "on_each_pair's_order": {"agree": 3, "disagree": 0}, "mean_difference": -0.0623, "mean_absolute_difference_as_percent_of_the_mean_size": 13.3, "mean_absolute_difference_in_changes_between_members_as_percent_of_their_mean_size": 14.6}, "LAK against r²SCAN": {"on_each_member's_sign": {"agree": 2, "disagree": 0, "too_close_to_tell": 1}, "on_each_pair's_order": {"agree": 3, "disagree": 0}, "mean_difference": 0.191, "mean_absolute_difference_as_percent_of_the_mean_size": 12.0, "mean_absolute_difference_in_changes_between_members_as_percent_of_their_mean_size": 1.9}, "HSE06 against r²SCAN": {"on_each_member's_sign": {"agree": 2, "disagree": 1}, "on_each_pair's_order": {"agree": 3, "disagree": 0}, "mean_difference": 0.953, "mean_absolute_difference_as_percent_of_the_mean_size": 60.0, "mean_absolute_difference_in_changes_between_members_as_percent_of_their_mean_size": 21.9}, "r²SCAN with spin–orbit coupling against r²SCAN": {"on_each_member's_sign": {"agree": 2, "disagree": 1}, "on_each_pair's_order": {"agree": 3, "disagree": 0}, "mean_difference": -0.01, "mean_absolute_difference_as_percent_of_the_mean_size": 12.4, "mean_absolute_difference_in_changes_between_members_as_percent_of_their_mean_size": 17.7}}}, {"quantity": "the mean weak-field Hall coefficient at 295 K, for equal relaxation times, in 1e-10 m³/C", "methods_and_checks": ["Plane-wave PAW DFT, on perfect crystals at zero pressure, some of which may really be disordered, or stable only at another pressure or temperature. The main method is r²SCAN. Every method takes the main one's 0 K lattice. The transport is semiclassical, and the scattering isn't calculated: all states are assumed to have equal times. The mean is a third of the Hall tensor's trace, and is negative for electrons. Our Hall coefficients missed their lab check, which was fixed beforehand for equal paths. In 15 nonmagnetic compounds at room temperature, two of them silicides and none an aluminide, the main method's differed from the measured ones by a median 59%, with one sign wrong, and 5 of 14 elements' signs were wrong too. For equal times the compounds' differed by 57%, with no sign wrong. With the phonons' own scattering they differed by 39%, with no sign wrong, in the 14 that gave a value. Most of the measurements are of films or were read off figures, and three doubtful ones were left out. Other studies of three of our worst misses, which we looked for only afterwards, differ from those used by up to tenfold and lie nearer to ours, so these figures may overstate our errors up to twofold."], "members": [{"member": "LaNiSn (Pnma)", "note": "In HSE06 the program warned of a possible lower state, with a gap or unpaired spins, though true metals can get that warning too. None was searched for. In r²SCAN its bands' parts of the mean Hall coefficient for equal paths nearly cancel, so unequal scattering could change even its sign.", "r²SCAN": 4.04, "PBEsol": 3.98, "LAK": 4.06, "HSE06": 4.44, "r²SCAN with spin–orbit coupling": 4.1}, {"member": "LaPdSn (Pnma)", "note": "In HSE06 the program warned of a possible lower state, with a gap or unpaired spins, though true metals can get that warning too. None was searched for.", "r²SCAN": 3.52, "PBEsol": 3.03, "LAK": 3.43, "HSE06": 4.18, "r²SCAN with spin–orbit coupling": 3.58}, {"member": "LaPtSn (Pnma)", "note": "In HSE06 the program warned of a possible lower state, with a gap or unpaired spins, though true metals can get that warning too. None was searched for. The mean Hall coefficient's sign depends on the scattering: r²SCAN's for equal paths is the opposite of that for equal times, and so may be wrong. In r²SCAN its bands' parts of the mean Hall coefficient for equal paths nearly cancel, so unequal scattering could change even its sign. In r²SCAN its ρλ differs 2.2-fold between directions, so a polycrystal's Hall coefficient can lie far from this mean.", "r²SCAN": 2.99, "PBEsol": 2.33, "LAK": 3.35, "HSE06": 3.77, "r²SCAN with spin–orbit coupling": 3.8}], "agreement": {"margin": 0.05, "all methods": {"on_each_member's_sign": {"agree": 3, "disagree": 0}, "on_each_pair's_order": {"agree": 2, "disagree": 1}}, "PBEsol against r²SCAN": {"on_each_member's_sign": {"agree": 3, "disagree": 0}, "on_each_pair's_order": {"agree": 3, "disagree": 0}, "mean_difference": -0.403, "mean_absolute_difference_as_percent_of_the_mean_size": 11.5, "mean_absolute_difference_in_changes_between_members_as_percent_of_their_mean_size": 57.1}, "LAK against r²SCAN": {"on_each_member's_sign": {"agree": 3, "disagree": 0}, "on_each_pair's_order": {"agree": 3, "disagree": 0}, "mean_difference": 0.0967, "mean_absolute_difference_as_percent_of_the_mean_size": 4.5, "mean_absolute_difference_in_changes_between_members_as_percent_of_their_mean_size": 42.9}, "HSE06 against r²SCAN": {"on_each_member's_sign": {"agree": 3, "disagree": 0}, "on_each_pair's_order": {"agree": 3, "disagree": 0}, "mean_difference": 0.613, "mean_absolute_difference_as_percent_of_the_mean_size": 17.4, "mean_absolute_difference_in_changes_between_members_as_percent_of_their_mean_size": 36.2}, "r²SCAN with spin–orbit coupling against r²SCAN": {"on_each_member's_sign": {"agree": 3, "disagree": 0}, "on_each_pair's_order": {"agree": 2, "disagree": 1}, "mean_difference": 0.31, "mean_absolute_difference_as_percent_of_the_mean_size": 8.8, "mean_absolute_difference_in_changes_between_members_as_percent_of_their_mean_size": 71.4}}}, {"quantity": "the transverse magnetoresistance at 295 K, in 10 T and for a path of 10 nm, in %", "methods_and_checks": ["Plane-wave PAW DFT, on perfect crystals at zero pressure, some of which may really be disordered, or stable only at another pressure or temperature. The main method is r²SCAN. Every method takes the main one's 0 K lattice. The transport is semiclassical, and the scattering isn't calculated: all states are assumed to have equal paths. It's a mean over three axes at right angles, and has no lab check."], "members": [{"member": "LaNiSn (Pnma)", "note": "In HSE06 the program warned of a possible lower state, with a gap or unpaired spins, though true metals can get that warning too. None was searched for.", "r²SCAN": 2.3, "PBEsol": 2.7, "LAK": 2.1, "HSE06": 2.3, "r²SCAN with spin–orbit coupling": 3.0}, {"member": "LaPdSn (Pnma)", "note": "In HSE06 the program warned of a possible lower state, with a gap or unpaired spins, though true metals can get that warning too. None was searched for.", "r²SCAN": 2.9, "PBEsol": 3.2, "LAK": 3.0, "HSE06": 2.8, "r²SCAN with spin–orbit coupling": 3.8}, {"member": "LaPtSn (Pnma)", "note": "In HSE06 the program warned of a possible lower state, with a gap or unpaired spins, though true metals can get that warning too. None was searched for.", "r²SCAN": 2.4, "PBEsol": 2.4, "LAK": 2.5, "HSE06": 2.4, "r²SCAN with spin–orbit coupling": 3.2}], "agreement": {"margin": 0.01, "all methods": {"on_each_member's_sign": {"agree": 3, "disagree": 0}, "on_each_pair's_order": {"agree": 2, "disagree": 1}}, "PBEsol against r²SCAN": {"on_each_member's_sign": {"agree": 3, "disagree": 0}, "on_each_pair's_order": {"agree": 2, "disagree": 1}, "mean_difference": 0.233, "mean_absolute_difference_as_percent_of_the_mean_size": 9.2, "mean_absolute_difference_in_changes_between_members_as_percent_of_their_mean_size": 66.7}, "LAK against r²SCAN": {"on_each_member's_sign": {"agree": 3, "disagree": 0}, "on_each_pair's_order": {"agree": 3, "disagree": 0}, "mean_difference": 0.0, "mean_absolute_difference_as_percent_of_the_mean_size": 5.3, "mean_absolute_difference_in_changes_between_members_as_percent_of_their_mean_size": 50.0}, "HSE06 against r²SCAN": {"on_each_member's_sign": {"agree": 3, "disagree": 0}, "on_each_pair's_order": {"agree": 3, "disagree": 0}, "mean_difference": -0.0333, "mean_absolute_difference_as_percent_of_the_mean_size": 1.3, "mean_absolute_difference_in_changes_between_members_as_percent_of_their_mean_size": 16.7}, "r²SCAN with spin–orbit coupling against r²SCAN": {"on_each_member's_sign": {"agree": 3, "disagree": 0}, "on_each_pair's_order": {"agree": 3, "disagree": 0}, "mean_difference": 0.8, "mean_absolute_difference_as_percent_of_the_mean_size": 31.6, "mean_absolute_difference_in_changes_between_members_as_percent_of_their_mean_size": 33.3}}}]}